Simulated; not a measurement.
{"formula": "Ni2SiAs", "space_group": "Pbca", "property": "electric field gradients and quadrupole couplings", "method": {"name": "r²SCAN", "program": "our DFT code", "known_error": "In our tests on 74 crystals, 83 quadrupole couplings of various elements lay typically 10% from the measured ones, and within 25% four times in five, though small ones can be far off."}, "notes": ["The gradients are for atoms at rest. Vzz is the tensor's principal value of largest size. A coupling is the size of eQVzz/h, for the isotope's tabulated quadrupole moment Q (Stone, IAEA, INDC(NDS)-0833, 2021). A site's number counts its element's sites in the structure's order."], "caution": "Some of these results are doubtful; see the notes after them.", "values": {"sites": {"Ni1": {"Vzz_1e21_V_per_m2": -1.13, "asymmetry": 0.76, "isotope": "61Ni", "quadrupole_coupling_size_MHz": 4.41, "highest_NQR_line_MHz": 2.41}, "Ni2": {"Vzz_1e21_V_per_m2": 2.19, "asymmetry": 0.31, "isotope": "61Ni", "quadrupole_coupling_size_MHz": 8.6, "highest_NQR_line_MHz": 4.37}, "Si": {"Vzz_1e21_V_per_m2": 2.15, "asymmetry": 0.92}, "As": {"Vzz_1e21_V_per_m2": 11.8, "asymmetry": 0.94, "Vzz_axis": "at 66° to its shortest bond (to Ni)", "isotope": "75As", "quadrupole_coupling_size_MHz": 88.5, "highest_NQR_line_MHz": 50.3}}}, "structure": {"cell": {"a": 5.063, "b": 13.874, "c": 5.991}, "sites": [["Ni", "8c", 0.0101, 0.0573, 0.1974], ["Ni", "8c", 0.017, 0.6676, 0.6966], ["Si", "8c", 0.1812, 0.0581, 0.5705], ["As", "8c", 0.1837, 0.6819, 0.067]], "relaxed_in": "r²SCAN", "starting_structure": "a calculated one from the Materials Project"}, "ground_state": {"method": "r²SCAN", "program": "our DFT code", "energy_above_hull_meV_per_atom": 46, "magnetic_order": "none"}, "notes_on_the_results": {"notes": ["By Löwdin's projections, As's p orbital along the axis of Vzz holds 1.08 electrons, and the two across it 1.26 each on average. These counts move charge from anions to cations, so they compare only between sites with like neighbours, and to about 0.03 electron. In our tests an imbalance of under 0.2 electron followed the gradient poorly.", "The gradient at Ni1 and Ni2 is less sure than the known error says. In our repeats of gradients over 0.3 × 10²¹ V/m² that passed our other checks, our DFT code's and VASP's sizes differed by over a quarter at 17 of 48 sites of Ni and 12 of 44 of Ir, against 4% of all others.", "At Ni1, Ni2 and Si, a coarser mesh of k-points may change the gradient by up to a quarter, or by 0.04 × 10²¹ V/m² where it is small.", "Where the asymmetry is near 1, Vzz's sign and axis say little."]}, "run_times": {"this_property": ["Our DFT code, r²SCAN single point with electric field gradients, 2 runs (32 atoms): 35 s (240 k-points) and 40 s (120 k-points) on 16 vCPUs (AMD EPYC).", "Our DFT code, r²SCAN single point (32 atoms, 210 k-points): 55 s on 16 vCPUs (AMD EPYC).", "Together these used 35 vCPU-minutes."]}}